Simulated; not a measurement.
{"material": "amorphous Al₀.₆Mg₀.₄O₀.₉₅N₀.₂₄ on 4H-SiC", "family": "amorphous insulators on GaN and silicon carbide", "design": {"channel": "4H-SiC", "host": "Al", "guest": "Mg", "share": 0.4, "nitrogen": 0.2}, "what": "band alignment of amorphous Al₀.₆Mg₀.₄O₀.₉₅N₀.₂₄ on 4H-SiC(0001)", "method": "The line-up is the mean of 10 stacks in r²SCAN, and the insulator's edges are the median of 6 vibrating cells in dielectric-dependent PBE0. All were quenched with the learned potential PET-MAD. The channel's edges are HSE06's, with spin–orbit coupling. The code is our DFT code, but for the channel's lattice and spin–orbit shift and the permittivity, which are VASP's. The interfaces are abrupt, with no interlayer. A stack has a gap if r²SCAN gives it over 0.3 eV at its one k-point. The others are averaged in, and the barriers are unsound if they are the majority. The optical permittivity is from r²SCAN in VASP.", "check_against_measurements": {"summary": "Barriers for holes were compared with 18 photoemission values from three groups, mostly of simple oxides on GaN. A change of insulator within one group's values was 0.63 eV off, against 1.03 eV for predicting no change, but among the metal oxides alone it was hardly better than predicting no change. Barriers for electrons failed the same check (1.6 eV off, no better than no change), and oxynitrides, the interface's own dipole and the other properties are unchecked.", "properties": {"barrier for holes": {"bar": "missed, with an error in a change of 0.63 eV, where 0.5 was allowed and predicting no change gives 1.03", "least_change_taken_as_resolved": "0.65 eV"}}, "failed": {"barrier for electrons": "an error in a change of 1.63 eV, against a bar of 0.50 and 1.60 for predicting no change"}}, "known_limit": "Against 12 measured cases on GaN and SiC, ten of this method's conduction edges were within about 0.8 eV, as often high as low. MgO's was about 3 eV too low, and that of an oxide of Al and Ti 1.5 eV too high. So a change in the barrier for electrons between insulators was no better than predicting none.", "caveats": ["By our own rule, a cell is partly crystallised if its cations' strongest Bragg peak is over half a perfect crystal's. Glassy ones have 0.15 to 0.4 of it, and some lie between.", "The hybrid's gaps of these glasses can miss those of real films by about 2 eV either way. Silica's is 9.9 eV against a measured 8.9 (Afanas'ev and Stesmans, 2000), and MgO's barriers on GaN are 2.3 eV for holes and 0.1 for electrons, against a measured 1.2 and 2.8 (Supardan and colleagues, 2019)."], "against_photoemission": "This very pair wasn't compared. In the check's Al₂O₃ on 4H-SiC, the insulator's conduction edge over the channel's valence edge is 0.82 eV below one group's measured value, and the barrier for holes is 0.71 eV above one group's measured value. Nitrogen moves the valence edge, and this design may miss by another amount.", "percent_of_stacks_with_a_gap": 100.0, "channel_gap_ev": 3.137, "values": {"electron_barrier_ev": 0.314, "hole_barrier_ev": 1.833, "insulator_gap_ev": 5.284, "density_g_cm3": 2.835, "optical_permittivity": 2.999}, "standard_errors_of_sampling": {"electron_barrier_ev": 0.113, "hole_barrier_ev": 0.189, "insulator_gap_ev": 0.139, "density_g_cm3": 0.021, "optical_permittivity": 0.012}, "partly_crystallised_but_counted_with_the_rest": {"stacks": "0 of 10", "cells_of_the_glass": "0 of 6"}, "definitions": "The barrier for holes is the channel's valence edge less the insulator's, and that for electrons is the insulator's conduction edge less the channel's. By our own rule, the glass's valence edge passes over one filled level for every 20 anions, which in oxides usually puts it 0.2 to 0.7 eV under the highest, and with nitrogen can put it further. Its conduction edge passes over up to as many empty levels that are spread over fewer than ten atoms.", "run_times": ["r²SCAN and HSE06 on the channel's crystal in our DFT code (8 atoms): 8 s on 16 vCPUs (Intel Xeon).", "melt, quench and vibrations of the glass with PET-MAD, 6 runs (131 atoms): 2,327 to 3,266 s each on 4 vCPUs (AMD EPYC).", "r²SCAN relaxation of the glass in our DFT code, 6 runs (131 atoms): 96 to 586 s each on 16 vCPUs (AMD EPYC, Intel Xeon).", "levels of the glass in our DFT code, once with HSE06 and twice with dielectric-dependent PBE0, 6 runs (131 atoms): 287 to 531 s each on 16 vCPUs (AMD EPYC, Intel Xeon).", "melt and quench of the insulator on the channel with PET-MAD, 10 runs (299 atoms): 925 to 2,479 s each on 16 vCPUs (AMD EPYC, Intel Xeon).", "r²SCAN relaxation of the stack in our DFT code, 10 runs (395 atoms): 155 to 489 s each on 16 vCPUs (AMD EPYC, Intel Xeon)."]}